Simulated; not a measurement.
{"title": "H• breaking the Si–Si back bond of (*Si)₂SiH₂, on Si(100)-(2×1), with one H on each dimer atom (after 1 H₂)", "sort": "a radical's attack on a back bond", "process": "chemical etching, by neutral molecules or atoms in a vacuum, with no ions, light or solvent", "equation": "(*Si)₂SiH₂ + H(g) → (*Si)SiH₃ + *Si•", "notation": "A star marks an atom that is bound to the rest of the solid, a dot a dangling bond, and (g) one molecule or atom in the gas.", "surface": "Si(100)-(2×1), with one H on each dimer atom. The surface had already been through (*Si)₂(*SiH)SiH + H₂(g) → (*Si)₂SiH₂ + *SiH₂. Each earlier step gave the lowest such product that a search found, whatever its barrier.", "molecules": ["H, hydrogen atom"], "series": [{"series": "A radical breaks one of a surface atom's bonds (the etchant: H; the atom's end groups: H₂; the atom's bonds to the solid: 2; the atom that the radical attacks: the reacting one; the earlier steps: 1 × H₂; the kind of bond: one to the solid)", "what_changes": "the surface and its site, and where an atom has unlike bonds the one that breaks", "here": "Si(100)-(2×1), with one H on each dimer atom; site 1; (*Si)₂SiH₂; bond to *Si (a back bond)"}, {"series": "A radical breaks one of a surface atom's bonds (the etchant: H; the surface: Si(100)-(2×1), with one H on each dimer atom; the site: 1; the atom's end groups at first: H; the atom that the radical attacks: the reacting one; the kind of bond: one to the solid; the earlier steps' gas: H₂)", "what_changes": "the number of earlier steps on that atom, and where an atom has unlike bonds the one that breaks", "here": "1, (*Si)₂SiH₂, bond to *Si (a back bond)"}], "method": {"slab": "The slab was cut from the bulk crystal, with 7 atomic layers and an H-capped back. The lowest 2 layers and their H are held. For this record DFT relaxed all but the 32 held atoms of the slab's 82 (Si₅₆H₂₆), in a periodic cell of 10.87 by 10.87 Å at 90° (1.18 nm²) that is 25 Å high.", "dft": "Plane-wave PAW DFT in our DFT code, with a cutoff of 510 eV (around which the plane waves fade out), a 2×2 mesh of k-points shifted from Γ by 0.5 and 0.5 of a step, Gaussian smearing of 0.01 eV and a dipole correction. Each gas is one molecule in a box, at the same cutoff. Structures were converged on r²SCAN+rVV10's own forces, to 0.03 eV/Å unless a doubt says otherwise, by our optimiser, in which a learned potential only chooses the next point. Each energy is then a single point with a search for lower electronic states, magnetic ones included. The values in HSE06-D3(BJ), rev-vdW-DF2 and RPBE are such single points on r²SCAN+rVV10's structures, and not those methods' own minima or saddles. RPBE has no dispersion term, so can put a state that dispersion binds, as it does a large adsorbed molecule, far too high. VASP 6.6.1 repeated r²SCAN+rVV10's single points, with its own PAW datasets and a cutoff of 600 eV.", "search": "Paths were searched with the potential PET-MAD (PET-MAD-S 1.6, learned from r²SCAN without spin), with D3(BJ) added. From 2 choices of reacting atoms it relaxed 80 poses with the bonds half made, tried to climb from 5 of them to saddles, and drove the bonds from 26 other starts, and found 1 path. The lowest paths, if any, were then tried in DFT. A lower path, or another reaction altogether, may exist. Any barrier between the gas and the path's start wasn't searched for in DFT. Beside those counts, a second search from 28 new starts, with another learned potential, offered DFT no further path. Paths that begin after some other reaction were refused. That was so for 3 of the first search's tries, so another reaction may come first. The lowest product was also sought by a second search, from new starts. Products with no other broken bond were also sought from every side of the bond. The searches for paths gave DFT none of this step. In a further try DFT led the etchant to the bond along 5 open lines, which PET-MAD had helped to choose. On a line, one of the etchant's atoms was held near points 0.2 Å apart while the rest relaxed roughly, and was then let go. Saddles were sought freely from the humps of any line that ended as asked. Of 5 starts, 5 gave the step's new bonds with no other change, and none took the etchant to another atom or bond. The path that is given came from that try.", "clusters": "A value “on a cluster” is the slab's in HSE06-D3(BJ), plus the named method's less HSE06-D3(BJ)'s on H15Si6, which is cut from each structure around the reacting atoms, with H on its 11 cut bonds. A gas is its own cluster. Those runs are our DFT code's, all-electron and scalar-relativistic, with the functionals in x2c-TZVPPall with added diffuse functions, and with no counterpoise correction. CCSD(T) is on restricted Hartree–Fock orbitals, with a frozen core and frozen natural orbitals, in x2c-TZVPPall, and MP2 adds the step to x2c-QZVPPall with diffuse functions, without extrapolating. Whatever the cluster leaves out, such as most of a molecule's binding by dispersion, stays the hybrid's. As a test of the cut, the change from r²SCAN+rVV10 to HSE06-D3(BJ) in the reaction energy differs by 0.04 eV between cluster and slab, or 4% of that value.", "zero_point_terms": "They are harmonic, from the vibrations of 10 atoms at and around the reacting bonds, with all the others held.", "warnings": "The optimiser's points go through the program's interface for dynamics, which can warn of a trajectory's energy whenever the search jumps to an unrelated structure. A real change of electronic state at a given structure shows against its single point, and is then listed as a doubt."}, "known_errors": ["For five abstractions of H from silanes and germane by H or Br atoms in the gas, whose measured activation energies are 0.03 to 0.22 eV, r²SCAN+rVV10 and HSE06-D3(BJ) gave no barrier, and CCSD(T) on r²SCAN+rVV10's paths was 67% too low, so all missed our mark. The highest step of one atom's removal didn't predict the measured activation energies of eight whole etches of Si and SiO₂, and missed our mark. Three of those, all by halogens or their atoms, had a stage for which no path to a stable product was found, and the other five were off by 0.8 eV on average (about 80%).", "In a random 44 steps with a whole barrier, a harder search from another seed moved that by a mean 0.04 eV (3%), and lowered no highest saddle by over 0.05 eV, but in two it found only a barrier 0.3 or 0.5 eV (5 or 48%) higher. Of eight with a partial or stray path, it lowered one by 1.05 eV (75% of those barriers' mean). Of 11 with no barrier, it gave a saddle in one. ", "Energies are electronic ones, extrapolated to no smearing, with no zero-point, thermal or entropy terms and no spin–orbit coupling. They hold for this slab and coverage, and the slab's size wasn't varied for this case.", "A surface that earlier steps prepared may not be in its lowest form. "], "doubts": ["Semilocal DFT spreads an unpaired electron too widely, which usually lowers a radical's barriers, and can remove them.", "This is the flat monohydride, whereas a wafer that was last cleaned in HF is rougher and richer in H."], "reacting_bonds": {"mechanism_searched": "The radical binds to the reacting Si atom, and the bond parts. An attack on the bond's other atom is another step.", "site_and_mechanism": "directly", "bonds_to_form": ["Si49–H83"], "bonds_to_break": ["Si49–Si41"]}, "outcome": "No barrier was found along this path. DFT followed it to the reacted state. It starts 0.07 eV below the reactants apart, with the gas's nearest atom 2.7 Å from one of the surface's. The etchant was led in along one line, and was let go 1.9 Å from the atom at which it was aimed. From any point to a later one the energy rose by no more than 0.01 eV. A free etchant may well be drawn to another atom first.", "values": [{"quantity": "barrier from the path's start to its end", "definition": "No saddle was found, in r²SCAN+rVV10. The other methods didn't test that.", "eV": {"r²SCAN+rVV10": 0.0}}, {"quantity": "reaction energy", "definition": "The energy of the path's end less that of the reactants apart. It's negative where the step releases energy. The product is the minimum in which this path ends, and may not be the lowest.", "eV": {"r²SCAN+rVV10": -1.06, "CCSD(T) on a cluster": -1.02, "HSE06-D3(BJ)": -1.0, "rev-vdW-DF2": -1.15, "RPBE": -0.95, "ωB97M-V on a cluster": -1.06, "r²SCAN+rVV10 in VASP": -1.06}, "agreement": "The slab's 3 methods with dispersion agree on the sign, and span 0.15 eV, or 14% of r²SCAN+rVV10's value. RPBE, without dispersion, has the same sign as r²SCAN+rVV10.", "zero_point_term_to_add_eV": {"r²SCAN+rVV10": 0.19}}], "notes": ["A separate search over sites and conformers found no product of this equation alone that lies more than 0.05 eV below this path's."], "states": {"about": "All of these are r²SCAN+rVV10's, unless a key names another method. An atom's number is its place in the cell, and a bonded neighbour is any atom within about 1.3 times the sum of the covalent radii, which at a saddle can be a mere contact. Energies count from the surface before the step, with any arriving gas far away. Stiff vibrations are the harmonic ones above 1300 cm⁻¹, of the atoms around the reacting bonds alone. Bader's charges are left out where their basins were doubtful, and on a slab with covalent bonds between like atoms, where their signs can mislead. Löwdin's are on another scale, and are too positive by the electrons that their orbitals miss, as their mean shows. Atoms' moments are Hirshfeld's. A slab's gap and edges are those of the whole thin slab at its k-points, surface states and underside included, so they aren't the material's own. Those points omit Γ, so they can overstate even the slab's gap, and serve only to compare states. The dipole is the whole cell's, and is positive where its positive end is on top.", "in_order": [{"state": "the surface before the step", "is": "a minimum", "lengths_Å": {"Si49–Si41": 2.35}, "stiff_vibrations_per_cm": [2159, 2162, 2201], "bonded_neighbours_Å": {"Si41": "Si49 2.35, Si37 2.35, Si50 2.36, Si34 2.37", "Si49": "H81 1.49, H73 1.49, Si48 2.35, Si41 2.35"}, "loewdin_charges_e": {"Si41": 0.01, "Si49": 0.27, "mean of all atoms": 0.04}, "gap_eV": {"r²SCAN+rVV10": 1.74, "HSE06-D3(BJ)": 2.17}, "band_edges_from_the_vacuum_eV": {"r²SCAN+rVV10": {"highest_filled": -5.25, "lowest_empty": -3.51}, "HSE06-D3(BJ)": {"highest_filled": -5.49, "lowest_empty": -3.32}}, "dipole_e_Å": 0.04}, {"state": "the arriving gas", "is": "an atom of H", "bonded_neighbours_Å": {"H83": "none"}, "loewdin_charges_e": {"H83": 0.0, "mean of all atoms": 0.0}, "moments_muB": {"molecule": 1.0, "H83": 1.0}}, {"state": "the path's start", "is": "no minimum, but the outer end of the line along which the etchant was led", "energy_eV": -0.07, "lengths_Å": {"Si49–H83": 3.21, "Si49–Si41": 2.35}}, {"state": "the path's end", "is": "a minimum", "energy_eV": -1.06, "lengths_Å": {"Si49–H83": 1.49, "Si49–Si41": 3.33}, "stiff_vibrations_per_cm": [2151, 2160, 2177, 2221], "bonded_neighbours_Å": {"Si41": "Si37 2.32, Si50 2.34, Si34 2.35", "Si49": "H81 1.48, H73 1.49, H83 1.49, Si48 2.36", "H83": "Si49 1.49"}, "loewdin_charges_e": {"Si41": 0.01, "Si49": 0.39, "H83": -0.08, "mean of all atoms": 0.04}, "moments_muB": {"cell": 1.0, "Si41": 0.49}, "gap_eV": {"r²SCAN+rVV10": 0.9, "HSE06-D3(BJ)": 1.22}, "dipole_e_Å": 0.02}]}, "structures": {"about": "Positions in Å of the reacting groups and the atoms that hold them, with the vacuum along +z. The minima and saddles are r²SCAN+rVV10's. The slab is periodic in its plane, so two bonded atoms may be printed a cell apart.", "the path's start": "Si34 2.73 8.18 12.45; Si37 5.39 5.39 12.30; Si41 4.12 6.76 13.73; Si48 1.39 4.03 13.73; Si49 2.62 5.53 15.06; Si50 5.94 7.65 14.95; H73 1.64 6.51 15.63; H81 3.29 4.87 16.21; H83 0.93 4.97 17.73", "the path's end": "Si34 2.71 8.17 12.45; Si37 5.43 5.39 12.26; Si41 4.20 6.79 13.63; Si48 1.36 4.04 13.78; Si49 1.88 5.43 15.61; Si50 5.94 7.63 14.95; H73 1.92 6.88 15.28; H81 3.09 5.07 16.39; H83 0.69 5.25 16.48"}, "run_times": ["search for the lowest product with the learned potential PET-MAD and D3(BJ), 2 runs (82 to 83 atoms): 166 to 308 s each on 16 vCPUs (AMD EPYC, Intel Xeon).", "r²SCAN+rVV10 relaxation in our DFT code, with the learned potential PET-MAD choosing the steps, 8 runs (80 to 83 atoms): 22 to 613 s each on 16 vCPUs (AMD EPYC, Intel Xeon).", "r²SCAN+rVV10 single point in our DFT code, with a search for lower electronic states, 12 runs (80 to 83 atoms): 38 to 329 s each on 16 vCPUs (AMD EPYC, Intel Xeon).", "r²SCAN+rVV10 relaxation of a molecule in our DFT code, with the learned potential PET-MAD choosing the steps, 2 runs (1 to 2 atoms): 10 to 36 s each on 8 vCPUs (AMD EPYC).", "r²SCAN+rVV10 single point of a molecule in our DFT code, with a search for lower electronic states, 2 runs (1 to 2 atoms): 17 to 39 s each on 8 vCPUs (AMD EPYC).", "relaxations with the learned potential PET-MAD and D3(BJ) (82 atoms): 125 s on 8 vCPUs (AMD EPYC).", "search for the step's paths with the learned potential PET-MAD and D3(BJ), 2 runs (83 atoms): 200 to 2,372 s each on 16 vCPUs (AMD EPYC).", "starts for a second search with the learned potential PET-MAD and D3(BJ), 2 runs (83 atoms): 134 to 177 s each on 8 vCPUs (AMD EPYC).", "searches for saddles and their ends with a learned potential, and not DFT, 2 runs (83 atoms): 68 to 109 s each on one shared H100.", "r²SCAN+rVV10 search for saddles and their ends in our DFT code, with the learned potential PET-MAD choosing the steps, 2 runs (83 atoms): 427 to 2,307 s each on 16 vCPUs (AMD EPYC).", "rev-vdW-DF2 single point of a molecule in our DFT code, with a search for lower electronic states (1 atoms): 11 s on 8 vCPUs (AMD EPYC).", "RPBE single point of a molecule in our DFT code, with a search for lower electronic states (1 atoms): 8 s on 8 vCPUs (AMD EPYC).", "HSE06-D3(BJ) single point of a molecule in our DFT code, with a search for lower electronic states (1 atoms): 8 s on 8 vCPUs (AMD EPYC).", "rev-vdW-DF2 single point in our DFT code, with a search for lower electronic states, 4 runs (82 to 83 atoms): 37 to 98 s each on 16 vCPUs (AMD EPYC, Intel Xeon).", "RPBE single point in our DFT code, with a search for lower electronic states, 4 runs (82 to 83 atoms): 43 to 74 s each on 16 vCPUs (AMD EPYC, Intel Xeon).", "HSE06-D3(BJ) single point in our DFT code, with a search for lower electronic states, 3 runs (82 to 83 atoms): 12 to 17 s each on one H200.", "r²SCAN+rVV10 force constants by finite differences in our DFT code, 5 runs (82 to 83 atoms): 230 to 1,058 s each on 16 vCPUs (AMD EPYC, Intel Xeon).", "r²SCAN+rVV10 force constants by finite differences in our DFT code (1 atoms): 29 s on 8 vCPUs (AMD EPYC).", "search for open lines to the bond with the learned potential PET-MAD and D3(BJ) (83 atoms): 397 s on 16 vCPUs (Intel Xeon).", "r²SCAN+rVV10 search for a direct attack in our DFT code, with the learned potential PET-MAD choosing the steps, 5 runs (83 atoms): 306 to 1,027 s each on 16 vCPUs (AMD EPYC, Intel Xeon).", "first guesses at the step's saddles with the learned potential PET-MAD and D3(BJ) (83 atoms): 209 s on 16 vCPUs (AMD EPYC).", "relaxations with a learned potential, and not DFT (83 atoms): 17 s on one shared H100.", "checks of the proposed structures with the learned potential PET-MAD and D3(BJ) (83 atoms): 17 s on 8 vCPUs (AMD EPYC).", "search for an intact product with the learned potential PET-MAD and D3(BJ) (83 atoms): 352 s on 16 vCPUs (AMD EPYC).", "HSE06-D3(BJ) single point in our DFT code, with a search for lower electronic states (83 atoms): 342 s on 16 vCPUs (Intel Xeon).", "single points of a molecule or a capped cluster in HSE06-D3(BJ), ωB97M-V, r²SCAN+rVV10, in a triple-zeta basis, in our DFT code, 3 runs (1 to 21 atoms): 4 to 43 s each on 8 vCPUs (AMD EPYC, Intel Xeon).", "CCSD(T) of a molecule or a capped cluster in a triple-zeta basis, with MP2 in a quadruple-zeta one, in our DFT code, 2 runs (20 to 21 atoms): 79 to 525 s each on 16 vCPUs (AMD EPYC, Intel Xeon).", "CCSD(T) of a molecule or a capped cluster in a triple-zeta basis, with MP2 in a quadruple-zeta one, in our DFT code (1 atoms): 3 s on 8 vCPUs (AMD EPYC)."]}